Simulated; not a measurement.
{"formula": "WRhB", "space_group": "Cmcm", "property": "electric field gradients and quadrupole couplings", "method": {"name": "r²SCAN", "program": "dft", "known_error": "In our tests on 74 crystals, 83 quadrupole couplings of various elements lay typically 10% from the measured ones, and within 25% four times in five, though small ones can be far off."}, "notes": ["The gradients are for atoms at rest. Vzz is the tensor's principal value of largest size. A coupling is the size of eQVzz/h, for the isotope's tabulated quadrupole moment Q (Stone, IAEA, INDC(NDS)-0833, 2021).", "Spin–orbit coupling is left out, which can move the gradients at and beside W. In our tests it moved some heavy elements' by next to nothing, and Bi's in Bi₂Se₃ by over half.", "We haven't compared a gradient at W with measurement, so the known error doesn't cover it."], "caution": "Some of these results are doubtful; see the notes after them.", "values": {"sites": {"W": {"Vzz_1e21_V_per_m2": 12.5, "asymmetry": 0.36}, "Rh": {"Vzz_1e21_V_per_m2": -3.48, "asymmetry": 0.42}, "B": {"Vzz_1e21_V_per_m2": 0.39, "asymmetry": 0.6, "Vzz_axis": "along a", "isotope": "11B", "quadrupole_coupling_size_MHz": 0.383, "highest_NQR_line_MHz": 0.203}}}, "structure": {"cell": {"a": 3.476, "b": 13.568, "c": 2.944}, "sites": [["W", "4c", 0, 0.0893, 0.25], ["Rh", "4c", 0, 0.3043, 0.25], ["B", "4c", 0, 0.4657, 0.25]], "relaxed_in": "r²SCAN", "starting_structure": "a calculated one from the Alexandria database"}, "ground_state": {"method": "r²SCAN", "program": "dft", "energy_above_hull_meV_per_atom": 90, "magnetic_order": "none"}, "notes_on_the_results": {"notes": ["By Löwdin's projections, B's p orbital along the axis of Vzz holds 0.91 electrons, and the two across it 0.90 each on average. These counts move charge from anions to cations, so they compare only between sites with like neighbours, and to about 0.03 electron. In our tests an imbalance of under 0.2 electron followed the gradient poorly.", "At W and Rh, a coarser mesh of k-points may change the gradient by up to a quarter, or by 0.04 × 10²¹ V/m² where it is small.", "The remaining notes are on the crystal's structure and ground state.", "Another structure of this formula, one built by analogy with a form of WCoB, in space group Pnma, lies 9 meV per atom below the crystal."]}, "run_times": {"this_property": ["r²SCAN single point with electric field gradients (6 atoms, 5,760 k-points): 11 s on 16 vCPUs (AMD EPYC).", "r²SCAN single point with electric field gradients (6 atoms, 2,592 k-points): 22 s on 4 vCPUs (AMD EPYC).", "r²SCAN single point (6 atoms, 1,296 k-points): 19 s on 4 vCPUs (AMD EPYC).", "Together these used 5.7 vCPU-minutes."]}}